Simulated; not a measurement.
{"film": "amorphous InGaZnO₄ (cooled at 270 K/ps)", "defect": "an oxygen vacancy", "method": "Plane-wave PAW DFT in VASP 6.6.1, with the potentials In_d, Ga_d_GW, Zn, O and H, at 450 eV, in a periodic amorphous cell of about 72 metal atoms, made self-consistent at the one k-point (¼, ¼, ¼). Each run begins with a rough one in PBEsol, which in a charged cell gives a BRMIX warning, as it starts from neutral atoms. Every run is a single point at a structure that r²SCAN relaxed in our DFT code, in a cell that a learned potential had quenched. A defect's structure is a minimum from a search about one site. It needn't be the lowest there, nor its charge the stable one. The cell has one defect for about 100 O, and a uniform background cancels any charge. Its O are matched to the perfect film's by the least movement, which also names any vacant site, and a distance from the defect is from the nearest of that site and its H. The O K edge is the absorption of X-rays by one O's 1s electron, in the dipole approximation, as the mean of three polarisations. The cell is made self-consistent, without spin, with a whole 1s electron or half of one taken from that O and from the cell, in the meta-GGA r²SCAN or LAK. With that density held, the empty levels are found at four special k-points. A line's energy is its level, plus the cost in total energy of the whole hole in the same functional, plus one constant for each method, which puts crystalline ZnO's highest peak at 537.6 eV, the median of seven published spectra, which span 1.1 eV. Lines are Gaussians, 1 eV wide at half height, and there are no vibrations or excitations of a second electron. Everything is for 528 to 548 eV. The edge is where the cross-section first reaches 0.25 Mb, the mean energy is weighted by it, and a peak is a maximum that stands out by 3% of the highest. An initial-state shift is the depth of r²SCAN's 1s level with no hole, less the mean in the perfect cell. For that, the levels of the half of the atoms that lie furthest from the defect are aligned with the perfect cell's. The O is the hydroxyl's, or at a vacancy the one within 4 Å whose level the vacancy changes most, up or down. It's compared with the O at the same site of the perfect film. A film's spectrum would be the mean over all its O. The initial-state shifts aren't corrected for the charged defect's periodic images or background. In, Ga and Zn count as bonded to O within 2.65, 2.35 and 2.5 Å, and to H within 2.45, 2.2 and 2.25, and H to O within 1.3.", "film's_making": "The film is modelled by 8 cubic, periodic and stoichiometric cells of 168 atoms, with no surface and no hydrogen of their own. A learned potential cooled each from a melt, at 270 K/ps from 1,900 to 700 K, at no pressure. r²SCAN relaxed the cells to zero pressure, though a cube keeps a shear stress of about 1 GPa, and aged them: it put a vacancy (neutral, and +2) or a proton at each O, or a hydride beside each metal atom, relaxed, undid that and relaxed again, and kept any form that was over 0.04 eV lower with no O–O or metal–metal bond. A wider search can still find lower ones. A sputtered or ALD film isn't made so, and its structure may differ.", "known_errors": "At three sites in r²SCAN with a whole hole, a 3×3×3 mesh in place of the four k-points changed the cross-section by 1% on average, and moved the edge and peaks by at most 0.1 eV, though a faint peak can come or go. No larger cell was tried, and no second code has repeated a spectrum.", "lab_check": "Six measured peaks of crystalline β-Ga₂O₃, In₂O₃ and Mg(OH)₂ were compared with our nearest ones. On the scale that we had fixed beforehand, from the highest peaks of ZnO and MgO, r²SCAN's with a whole hole were 1.0 eV off on average, or 30% of the peaks' spacing, which misses our bar of 15%. That matched different peaks of MgO, so after seeing the spectra we set the scale here on ZnO alone. On it the miss is 0.5 eV (15%) with a whole hole in either functional, which is no fresh test. Half a hole does as well on the oxides, but gives no separate first peak in the hydroxide. The heights weren't checked, and we found no measured spectrum of a film like these or of a defect.", "series": "O K edges: oxygen vacancies in amorphous InGaZnO₄ (cooled at 270 K/ps)", "cell": {"name": "cell 8, site 107", "atoms_with_no_defect": "In24 Ga24 Zn24 O96", "side_Å": 12.96, "film's_density_g/cm³": 5.75}, "charge": "+2", "metals_about_the_vacant_site_in_the_perfect_film": "InZn2", "atoms_within_4_Å_of_the_defect_or_described_below,_by_their_numbers_in_this_cell,_xyz_in_Å": "the vacant site: 0.00 0.00 0.00; Zn 69: 0.92 -1.23 2.12; Zn 51: 1.86 1.76 -0.79; O 140: 2.00 0.43 -2.10; O 77: -0.85 -2.63 -1.30; In 2: -2.50 -1.55 -0.87; O 76: -2.98 0.36 -1.48; O 90: -0.51 -2.41 2.30; O 83: 3.00 1.40 0.68; O 75: 0.61 2.58 2.20; O 152: 1.38 0.24 3.18; O 102: 1.96 -2.62 1.36; Zn 49: 0.67 0.92 -3.36; Ga 46: 2.21 1.73 2.30; O 79: 0.97 3.44 -0.70; O 116: -0.79 -0.34 -3.60; O 156: -0.59 2.31 -2.90; Zn 61: -0.11 -2.20 -3.15", "about_this_form": ["The perfect film here is a lower form of the cell, to which the search for this defect led.", "The film doesn't go back once this defect is undone, so its changes include a lasting rearrangement."], "O": "atom 152", "is": "the most changed O within 4 Å", "neighbours_(and_how_many_O_each_metal_has)": "Zn at 1.86 Å (3 O), Ga at 1.92 Å (4 O), Zn at 2.14 Å (5 O), In at 2.27 Å (5 O)", "from_the_defect_Å": 3.47, "in_the_perfect_film": "Ga at 1.87 Å (4 O), Zn at 1.99 Å (5 O), Zn at 2.03 Å (4 O), In at 2.29 Å (5 O)", "moved_from_there_Å": 0.37, "initial-state_shift_in_r²SCAN_eV": 0.94, "of_which_the_change_from_the_perfect_film_eV": 0.62, "absorption_in_the_perfect_film": {"cross-section_in_Mb_at_every_0.5_eV_from_528_eV": {"r²SCAN, whole hole": "0.00 0.00 0.00 0.00 0.00 0.00 0.02 0.06 0.18 0.46 0.78 0.86 0.78 0.75 0.81 0.88 0.92 0.90 0.86 0.92 0.94 0.80 0.76 0.77 0.69 0.56 0.44 0.38 0.35 0.34 0.35 0.37 0.38 0.38 0.33 0.31 0.29 0.24 0.22 0.23 0.26", "r²SCAN, half a hole": "0.00 0.00 0.00 0.00 0.00 0.01 0.04 0.09 0.22 0.42 0.65 0.79 0.81 0.81 0.82 0.89 0.96 0.94 0.93 1.04 1.04 1.02 1.12 1.08 0.95 0.76 0.60 0.51 0.48 0.47 0.46 0.45 0.45 0.44 0.42 0.38 0.32 0.27 0.26 0.29 0.32", "LAK, whole hole": "0.00 0.00 0.00 0.00 0.00 0.00 0.02 0.07 0.21 0.49 0.78 0.82 0.75 0.75 0.81 0.86 0.88 0.86 0.85 0.89 0.87 0.75 0.73 0.74 0.67 0.54 0.43 0.37 0.34 0.34 0.35 0.36 0.37 0.36 0.32 0.29 0.27 0.24 0.22 0.23 0.27"}, "peaks_in_eV_(and_Mb)": {"r²SCAN, whole hole": "533.4 (0.86), 536.1 (0.92), 537.8 (0.95), 544.2 (0.39)", "r²SCAN, half a hole": "536.1 (0.96), 537.7 (1.07), 539.1 (1.12)", "LAK, whole hole": "533.3 (0.83), 537.7 (0.90), 544.2 (0.37)"}, "edge_eV": {"r²SCAN, whole hole": 532.15, "r²SCAN, half a hole": 532.1, "LAK, whole hole": 532.1}, "mean_energy_eV": {"r²SCAN, whole hole": 538.38, "r²SCAN, half a hole": 538.72, "LAK, whole hole": 538.35}}, "absorption_with_the_defect": {"cross-section_in_Mb_at_every_0.5_eV_from_528_eV": {"r²SCAN, whole hole": "0.00 0.00 0.00 0.00 0.00 0.00 0.02 0.08 0.20 0.46 0.81 1.01 0.99 0.95 0.95 0.90 0.82 0.83 0.87 0.83 0.66 0.56 0.56 0.58 0.59 0.53 0.46 0.44 0.41 0.33 0.28 0.26 0.29 0.35 0.40 0.41 0.40 0.39 0.38 0.38 0.35", "r²SCAN, half a hole": "0.00 0.00 0.00 0.00 0.00 0.01 0.03 0.09 0.23 0.46 0.72 0.95 0.95 0.94 1.01 0.97 0.97 1.03 1.13 1.04 0.84 0.73 0.71 0.79 0.79 0.67 0.62 0.59 0.51 0.41 0.34 0.32 0.36 0.41 0.43 0.45 0.45 0.45 0.44 0.41 0.38", "LAK, whole hole": "0.00 0.00 0.00 0.00 0.00 0.01 0.05 0.14 0.28 0.53 0.79 0.91 0.88 0.89 0.90 0.88 0.84 0.81 0.83 0.80 0.64 0.55 0.54 0.55 0.56 0.51 0.45 0.43 0.39 0.32 0.29 0.27 0.29 0.35 0.38 0.38 0.38 0.37 0.37 0.36 0.32"}, "peaks_in_eV_(and_Mb)": {"r²SCAN, whole hole": "533.6 (1.02), 537.1 (0.88), 539.8 (0.60), 545.2 (0.41)", "r²SCAN, half a hole": "533.7 (0.98), 535.0 (1.01), 537.0 (1.13), 539.7 (0.81), 546.0 (0.45)", "LAK, whole hole": "533.5 (0.91), 537.1 (0.84), 545.1 (0.38)"}, "edge_eV": {"r²SCAN, whole hole": 532.12, "r²SCAN, half a hole": 532.06, "LAK, whole hole": 531.92}, "mean_energy_eV": {"r²SCAN, whole hole": 538.48, "r²SCAN, half a hole": 538.7, "LAK, whole hole": 538.42}}, "change_from_the_perfect_film_eV": {"edge": {"r²SCAN, whole hole": -0.03, "r²SCAN, half a hole": -0.04, "LAK, whole hole": -0.17}, "mean energy": {"r²SCAN, whole hole": 0.1, "r²SCAN, half a hole": -0.02, "LAK, whole hole": 0.07}}, "run_times": ["r²SCAN ground state, with core levels and field gradients, in VASP, 2 runs (167 to 168 atoms): 798 to 943 s each on 16 vCPUs (AMD EPYC, Intel Xeon).", "r²SCAN single point with a core hole, and its absorption at that density, in VASP, 2 runs (167 to 168 atoms): 1,578 to 2,483 s each on 16 vCPUs (AMD EPYC).", "r²SCAN single point with half a core hole, and its absorption at that density, in VASP, 2 runs (167 to 168 atoms): 2,085 to 2,677 s each on 16 vCPUs (Intel Xeon).", "LAK single point with a core hole, and its absorption at that density, in VASP, 2 runs (167 to 168 atoms): 1,740 to 3,162 s each on 16 vCPUs (AMD EPYC, Intel Xeon).", "LAK ground state, with core levels and field gradients, in VASP, 2 runs (167 to 168 atoms): 1,013 to 2,368 s each on 16 vCPUs (AMD EPYC, Intel Xeon)."]}